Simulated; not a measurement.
{"formula": "LiN3", "space_group": "C2/m", "property": "relaxed structure and ground state", "method": {"name": "r²SCAN", "program": "dft", "in_general": "The crystal is relaxed with density functional theory in a plane-wave PAW code, using r²SCAN, a meta-GGA functional, with spin. DFT starts from a learned potential's guess (PET-MAD or PET-OMat) where that lies near the starting structure, and from the starting structure too where the guess goes far. A few collinear magnetic orders are tried wherever a moment survives, and the relaxation keeps the starting symmetry unless such an order lowers it. All this is at 0 K, for perfectly ordered crystals, without zero-point energy, spin–orbit coupling, a Hubbard U or long-range dispersion forces.", "caveats": ["r²SCAN makes azides too stable beside N₂. In our tests without dispersion, 11 metal azides all came out below their measured formation enthalpies (Gray and Waddington, 1956, Proc. R. Soc. Lond. A 235, 106), by 0.5 to 1.1 eV for each N₃ group. So an azide can seem stable though the real one would release energy by giving off N₂."]}, "notes": ["r²SCAN makes azides too stable beside N₂. In our tests without dispersion, 11 metal azides all came out below their measured formation enthalpies (Gray and Waddington, 1956, Proc. R. Soc. Lond. A 235, 106), by 0.5 to 1.1 eV for each N₃ group. So an azide can seem stable though the real one would release energy by giving off N₂."], "structure": {"cell": {"a": 5.541, "b": 3.296, "c": 4.849, "beta": 105.03}, "sites": [["Li", "2a", 0, 0, 0], ["N", "2d", 0, 0.5, 0.5], ["N", "4i", 0.3849, 0, 0.2605]], "relaxed_in": "r²SCAN", "starting_structure": "a calculated one from the Materials Project", "before_relaxation": {"space_group": "C2/m", "cell": {"a": 5.503, "b": 3.269, "c": 4.84, "beta": 104.78}, "sites": [["Li", "2a", 0, 0, 0], ["N", "2d", 0, 0.5, 0.5], ["N", "4i", 0.3846, 0, 0.2592]]}}, "values": {"volume_Å3_per_atom": 10.69, "density_g_per_cm3": 1.9, "formation_energy_eV_per_atom": -0.162, "cohesive_energy_eV_per_atom": 4.15, "band_gap_eV": 4.14, "least_direct_gap_eV": 4.62, "magnetic_order": "none"}, "notes_on_the_results": {"notes": ["Relaxed LiN₃: space group C2/m, 4 atoms in the primitive cell, 10.69 Å³ per atom, 1.90 g/cm³", "Neighbours: Li has 6 N (2 at 2.18 and 4 at 2.27 Å) [LiN₆ octahedron, angles 87 to 93°]. N1 has 2 N at 1.17 Å (180° apart). N2 has 1 N at 1.17 Å and 3 Li (1 at 2.18 and 2 at 2.27 Å). The shortest Li–Li distance is 3.22 Å.", "Formation energy: −0.162 eV per atom, from bcc Li (space group Im-3m) and N₂ molecules.", "Magnetism: no moments survive from a start with parallel spins.", "Band gap (r²SCAN): 4.14 eV, indirect, from the zone-boundary point k = (0, 0, 0.5) to the zone-boundary point k = (1, 0, −0.5). The least direct gap is 4.62 eV, at the zone-boundary point k = (0.5, 0.5, −0.5). Here k is in the reciprocal axes of the conventional cell."]}, "run_times": {"this_calculation": ["r²SCAN single point, 2 runs (4 atoms): 5 s (196 k-points, spin-polarised) and 8 s (968 k-points) on 4 vCPUs (AMD EPYC).", "r²SCAN relaxation (4 atoms, 196 k-points, 8 steps): 8 s on 4 vCPUs (AMD EPYC).", "r²SCAN single point with band energies, 4 runs (4 atoms, 196 k-points): from 4 s (bands at 37 k-points) to 7 s (bands at 357 k-points) on 4 vCPUs (AMD EPYC), summing to 21 s.", "Together these used 2.8 vCPU-minutes."]}}